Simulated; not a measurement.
{"formula": "Ni13Al2", "space_group": "P-1", "property": "magnetic moments under pressure", "method": {"name": "r²SCAN, from cells of slightly less and more volume with the shape and atoms relaxed, at 0 K", "program": "dft", "known_error": "In our tests of r²SCAN on three strongly magnetic metals, the net moment's fall with pressure was within 12% of the measured one in two of them, but three times too small in YFe₂, and in 29 crystals whose d ln m/d ln V was 1 or more, another meta-GGA found no magnetic order in half, and typically differed by a factor of two in the rest."}, "notes": ["The remaining notes are on the crystal's structure and ground state.", "r²SCAN can give a metal moments that are too large, or that the real one lacks, and can choose the wrong order."], "structure": {"cell": {"a": 5.507, "b": 5.559, "c": 6.084, "alpha": 68.36, "beta": 69.15, "gamma": 84.23}, "sites": [["Ni", "1a", 0, 0, 0], ["Ni", "2i", 0.0697, 0.7404, 0.3987], ["Ni", "2i", 0.1971, 0.2026, 0.199], ["Ni", "2i", 0.2685, 0.9372, 0.6027], ["Ni", "2i", 0.3328, 0.6676, 0.0024], ["Ni", "2i", 0.3975, 0.4003, 0.3931], ["Ni", "2i", 0.4695, 0.13, 0.798], ["Al", "2i", 0.1426, 0.4654, 0.7859]], "relaxed_in": "r²SCAN", "starting_structure": "a calculated one from the Alexandria database"}, "values": {"log_moment_slope_with_log_volume": 1.51, "hydrostatic_bulk_modulus_GPa": 204}, "ground_state": {"method": "r²SCAN", "program": "dft", "energy_above_hull_meV_per_atom": 47, "magnetic_order": "ferromagnetic"}, "notes_on_the_results": {"notes": ["With 2% less and more volume (steps of 0.02 in ln V), and the shape and atoms relaxed, in the same magnetic order, the pressure changes by +4.28 and −3.88 GPa, which is a bulk modulus of 204 GPa. Each 1% of volume changes a by 0.33%, b by 0.33% and c by 0.33%, and the angles too.", "The integral of the spin density's size, which is 0.56 μB per atom, changes by −2.96% when squeezed and by +3.10% when stretched, so d ln m/d ln V is 1.51. The net moment changes by −0.173 and +0.183 μB per formula unit."]}, "run_times": {"this_property": ["r²SCAN relaxation in a fixed cell, 9 runs (15 atoms, 567 k-points, spin-polarised): from 71 s (2 steps) to 3.6 min (3 steps) on 16 vCPUs, summing to 16 min."]}}